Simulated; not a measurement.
{"formula": "MgRhAs", "space_group": "P4/nmm", "property": "electric field gradients and quadrupole couplings", "method": {"name": "r²SCAN", "program": "dft", "known_error": "In our tests on 74 crystals, none a known magnet or with a U, 83 quadrupole couplings lay typically 10% from the measured ones, but small ones can be far off, and in four salts with nearly degenerate d orbitals Fe's Mössbauer splittings were mostly 1.6 to 3 times too large."}, "notes": ["The gradients are for atoms at rest. Vzz is the tensor's principal value of largest size. A coupling is the size of eQVzz/h, for the isotope's tabulated quadrupole moment Q (Stone, IAEA, INDC(NDS)-0833, 2021).", "The gradients are those of the magnetic state, whose order, uneven filling of the orbitals or slight distortion can give a site a gradient or an asymmetry that the structure's symmetry forbids. Where it makes a site's atoms differ, the largest is given. An NQR line leaves out the hyperfine field of that order, which would split it."], "caution": "Some of these results are doubtful; see the notes after them.", "structure": {"origin_choice": 2, "cell": {"a": 4.071, "c": 6.099}, "sites": [["Mg", "2c", 0.25, 0.25, 0.3101], ["Rh", "2a", 0.75, 0.25, 0], ["As", "2c", 0.25, 0.25, 0.7479]], "relaxed_in": "r²SCAN", "starting_structure": "a calculated one from the Alexandria database"}, "values": {"sites": {"Mg": {"Vzz_1e21_V_per_m2": -1.28, "asymmetry": 0.0, "isotope": "25Mg", "quadrupole_coupling_size_MHz": 6.16, "highest_NQR_line_MHz": 1.85}, "Rh": {"Vzz_1e21_V_per_m2": -0.44, "asymmetry": 0.0}, "As": {"Vzz_1e21_V_per_m2": -12.1, "asymmetry": 0.0, "Vzz_axis": "along c (towards a neighbouring Mg)", "isotope": "75As", "quadrupole_coupling_size_MHz": 91.1, "highest_NQR_line_MHz": 45.6}}}, "ground_state": {"method": "r²SCAN", "program": "dft", "energy_above_hull_meV_per_atom": 108, "magnetic_order": "ferromagnetic", "kind_of_order_is_decided_in_this_method": false}, "notes_on_the_results": {"notes": ["By Löwdin's projections, As's p orbital along the axis of Vzz holds 1.49 electrons, and the two across it 1.32 each on average. These counts move charge from anions to cations, so they compare only between sites with like neighbours, and to about 0.03 electron. So small an imbalance says little about the gradient.", "At Mg and Rh, a coarser mesh of k-points may change the gradient by up to a quarter, or by 0.04 × 10²¹ V/m² where it is small.", "The remaining notes are on the crystal's structure and ground state.", "The magnetic order is undecided, since the lowest states are too close to rank with confidence. DFT often gives a metal weak moments that the real one lacks, so this one's may not be real."]}, "run_times": {"this_property": ["r²SCAN single point with electric field gradients, 2 runs (6 atoms, spin-polarised): 22 s (1,792 k-points) and 24 s (3,920 k-points) on 16 vCPUs (AMD EPYC).", "r²SCAN single point (6 atoms, 864 k-points, spin-polarised): 89 s on 4 vCPUs (AMD EPYC).", "Together these used 18 vCPU-minutes."]}}